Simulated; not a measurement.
{"formula": "Fe2GeO5", "space_group": "Cmcm", "property": "orbital make-up of the electronic states", "method": {"name": "r²SCAN+U (U = 2.5 eV on Fe), with Löwdin's projections of the states", "program": "our DFT code", "known_error": "In our tests on eleven compounds of Cr to Ni, VASP's U, which acts on other orbitals than our DFT code's, gave the d states 1 to 9 points more of the valence edge, in one made the lowest empty state another band's, and moved the d states' centre up by up to 0.4 eV and the anion's p down by up to 0.6 in the five where those were compared, while another choice of orbitals often changes a share by 10 to 60% of itself."}, "notes": ["Our DFT code projects the states on free atoms' orbitals, made orthogonal by Löwdin's method, and our own script averages over energy, so counts and shares are approximate.", "A shell's centre is the mean energy of the middle 80% of its filled states, over all its element's atoms, and its marks are the means around their 10% and 90% points. Its count includes its share of the bonds, so a formally empty shell has one too.", "What a shell has below the lowest energy that is counted, as in the 2s bands of N, O and F, is left out, so its count can be short.", "Energies are from the valence-band top, and states are counted down to −12 eV, or −17 for Ge 4s. A shell may have gaps between its marks, so its centre is a mean and needn't be a level. Weight in a distant band can pull a mark far out, and the centre too.", "The U lowers the filled states of the shell that it acts on and raises the empty ones, so these figures depend on its size.", "The shares of the highest filled and the lowest empty state are means over any states that are degenerate with them. Those within 0.3 eV can differ, since a flatter band nearby can outweigh that state.", "The rest of the states lies in shells that aren't named, such as most elements' outer s, or in no orbital, as between the atoms. Most metals' empty p shells aren't projected on, so their neighbours' counts and shares take in part of that weight.", "The remaining notes are on the crystal's structure and ground state.", "In our tests on oxides, the gap in r²SCAN with a U missed measured ones by 0.5 eV on average, and was about as often too wide as too narrow.", "r²SCAN+U can choose the wrong magnetic order, or give one to a crystal that really has none."], "values": {"filled_shells": {"Fe 3d": {"electrons_per_atom": 5.7, "centre_eV": -5.46, "lower_mark_eV": -6.9, "upper_mark_eV": -1.6}, "Ge 4s": {"electrons_per_atom": 0.6, "centre_eV": -7.79, "lower_mark_eV": -8.9, "upper_mark_eV": -4.8}, "Ge 4p": {"electrons_per_atom": 0.9, "centre_eV": -4.83, "lower_mark_eV": -7.1, "upper_mark_eV": -2.4}, "O 2p": {"electrons_per_atom": 5.1, "centre_eV": -2.91, "lower_mark_eV": -6.4, "upper_mark_eV": -0.7}}, "shares_within_0.3_eV_of_the_valence_band_top_percent": {"O 2p": 79, "Fe 3d": 18, "the rest": 3}, "shares_within_0.3_eV_of_the_conduction_band_bottom_percent": {"Fe 3d": 90, "O 2p": 6, "Ge 4s": 1, "the rest": 2}, "shares_of_the_highest_filled_state_percent": {"O 2p": 82, "Fe 3d": 15, "the rest": 2}, "shares_of_the_lowest_empty_state_percent": {"Fe 3d": 87, "O 2p": 6, "Ge 4s": 4, "the rest": 3}}, "structure": {"cell": {"a": 3.73, "b": 9.836, "c": 9.661}, "sites": [["Fe", "8f", 0, 0.1373, 0.0688], ["Ge", "4c", 0, 0.8181, 0.25], ["O", "4c", 0, 0.265, 0.25], ["O", "8f", 0, 0.052, 0.6163], ["O", "8f", 0, 0.3065, 0.5921]], "relaxed_in": "r²SCAN+U (U = 2.5 eV on Fe)", "starting_structure": "a calculated one from the Open Quantum Materials Database"}, "ground_state": {"method": "r²SCAN+U", "program": "our DFT code", "energy_above_hull_meV_per_atom": 49, "magnetic_order": "antiferromagnetic"}, "run_times": {"this_property": ["Our DFT code, r²SCAN+U single point with density of states (32 atoms, 60 k-points, 528-point k-mesh for the density of states, spin-polarised): 3.3 min on 16 vCPUs (AMD EPYC)."]}}